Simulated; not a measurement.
{"formula": "YRh", "space_group": "Pm-3m", "property": "relaxed structure and ground state", "method": {"name": "r²SCAN+D4", "program": "dft", "in_general": "The crystal is relaxed with density functional theory in a plane-wave PAW code, using r²SCAN+D4, with spin. That is r²SCAN, a meta-GGA functional, with the D4 correction for dispersion forces. DFT starts from a learned potential's guess (PET-MAD or PET-OMat) where that lies near the starting structure, and from the starting structure too where the guess goes far. A few collinear magnetic orders are tried wherever a moment survives, and the relaxation keeps the starting symmetry unless such an order lowers it. All this is at 0 K, for perfectly ordered crystals, without zero-point energy, spin–orbit coupling or a Hubbard U. D4 adds an attraction between pairs of atoms, whose strength goes by their elements, their numbers of neighbours and their estimated charges, and a term for triples. For many elements the pairs' strength can change abruptly with the number of neighbours, which put steps of up to 40 meV per atom in the energies of their measured crystals as we scaled the cells. Such steps turned up with Be, Na, Mg, K, Ca, Cr, Mn, Fe, Co, Ni, Rb, Sr, Tc, Ru, Pd, In, Sn, Cs, Ba, Eu, Re, Os, Tl and Pb, though seldom with some of them. Smaller ones, of up to about 7 meV per atom, also turned up with some of the other elements, most often Mo and W."}, "values": {"volume_Å3_per_atom": 19.74, "density_g_per_cm3": 8.07, "formation_energy_eV_per_atom": -0.858, "band_gap_eV": 0.0, "magnetic_order": "none"}, "structure": {"cell": {"a": 3.405}, "sites": [["Y", "1a", 0, 0, 0], ["Rh", "1b", 0.5, 0.5, 0.5]], "relaxed_in": "r²SCAN+D4", "starting_structure": "a measured one from the Crystallography Open Database", "before_relaxation": {"space_group": "Pm-3m", "cell": {"a": 3.407}, "sites": [["Y", "1a", 0, 0, 0], ["Rh", "1b", 0.5, 0.5, 0.5]]}}, "measured": ["Measured at an unlisted temperature: a = 3.407 Å (Dwight et al., Acta Crystallographica 18, 835, 1965; COD 2310893). The relaxed volume is 0.2% smaller."], "notes_on_the_results": {"notes": ["Relaxed YRh: space group Pm-3m, 2 atoms in the primitive cell, 19.74 Å³ per atom, 8.07 g/cm³", "Neighbours: Y has 8 Rh at 2.95 Å and 6 Y at 3.40 Å. Rh has 8 Y at 2.95 Å and 6 Rh at 3.40 Å.", "Formation energy: −0.858 eV per atom, from hcp Y (space group P6_3/mmc, ferromagnetic in r²SCAN+D4, unlike the real metal; the moments lower it by about 40 meV per atom) and fcc Rh (space group Fm-3m).", "Magnetism: no moments. No lower state came from starting with parallel spins. The first, coarse run had moments, which died in the relaxation.", "Band gap (r²SCAN+D4): none, so it is a metal. The density of states at the Fermi level, averaged over about 0.1 eV, is 0.43 per eV per atom."]}, "run_times": {"this_calculation": ["r²SCAN+D4 single point, 4 runs (2 atoms): from 3 s (256 k-points, spin-polarised) to 3 s (1,372 k-points, spin-polarised, light settings) on 4 vCPUs (AMD EPYC), summing to 12 s.", "r²SCAN+D4 relaxation, 3 runs (2 atoms, 4 steps): from 6 s (5,324 k-points) to 7 s (2,916 k-points, spin-polarised) on 4 vCPUs (AMD EPYC), summing to 20 s.", "r²SCAN+D4 single point with band energies (2 atoms, 1,024 k-points, bands at 190 k-points): 3 s on 4 vCPUs (AMD EPYC).", "Together these used 2.3 vCPU-minutes."]}}